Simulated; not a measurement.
{"formula": "Cd4ZnO5", "space_group": "I4", "property": "electronic permittivity and Born charges", "method": {"name": "HSE06 perturbation theory, with the ions held, on the structure from r²SCAN", "program": "dft", "known_error": "In our tests of HSE06 on 19 crystals without moments, the electronic permittivity was typically 2% from the measured one, and at worst 35% too low."}, "notes": ["The indices and the reflectance, at normal incidence, hold well below the gap and above the vibrations, and the polarisability is by Clausius and Mossotti's relation. A single permittivity is a mean over directions, and the single index and the reflectance follow from the mean electronic permittivity. The principal indices are listed lowest first, and the birefringence is their spread.", "Tensors have x along a and y in the plane of a and b, and a Born tensor is that of the atom at its site's listed position, with a row for each direction of the field. An element's sites are numbered in the structure's order.", "The structure's stability wasn't tested in HSE06.", "The remaining notes are on the crystal's structure and ground state.", "The gap of an oxide of Zn, Cd, In or tetravalent Sn in r²SCAN is often half the real one."], "caution": "Some of these results are doubtful; see the notes after them.", "structure": {"cell": {"a": 7.285, "c": 4.677}, "sites": [["Cd", "8c", 0.0985, 0.2977, 0], ["Zn", "2a", 0, 0, 0.4823], ["O", "2a", 0, 0, 0.0239], ["O", "8c", 0.0885, 0.2823, 0.5037]], "relaxed_in": "r²SCAN", "starting_structure": "a calculated one from the Alexandria database"}, "values": {"electronic_permittivity": 5.08, "refractive_index": 2.25, "principal_refractive_indices": [2.249, 2.255, 2.255], "birefringence": 0.006, "reflectance_below_the_gap": 0.148, "electronic_polarisability_Å3_per_formula_unit": 17.1, "electronic_permittivity_tensor": [[5.08, 0, 0], [0, 5.08, 0], [0, 0, 5.06]], "born_charges_e": [{"site": "Cd", "mean": 2.47, "tensor": [[2.43, 0.05, -0.01], [0.05, 2.48, -0.02], [0, -0.02, 2.49]]}, {"site": "Zn", "mean": 2.46, "tensor": [[2.55, -0.01, 0], [0.01, 2.55, 0], [0, 0, 2.28]]}, {"site": "O1", "mean": -2.46, "tensor": [[-2.49, -0.01, 0], [0.01, -2.49, 0], [0, 0, -2.4]]}, {"site": "O2", "mean": -2.47, "tensor": [[-2.47, -0.01, -0.01], [-0.02, -2.48, -0.02], [-0.02, -0.04, -2.45]]}]}, "ground_state": {"method": "r²SCAN", "program": "dft", "energy_above_hull_meV_per_atom": 51, "magnetic_order": "none"}, "notes_on_the_results": {"notes": ["Where the gap without exact exchange is narrow or closed, as it is here, HSE06's electronic permittivity can be far off."]}, "run_times": {"this_property": ["HSE06 single point (10 atoms, 81 k-points): 17 s on 16 vCPUs (Intel Xeon).", "HSE06 DFPT permittivity and Born charges with their ground state (10 atoms, 81 k-points, further k-points of its own for the field's response): 4.5 min on 16 vCPUs (Intel Xeon).", "Together these used 76 vCPU-minutes."]}}